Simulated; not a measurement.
{"material": "amorphous La₆₉Hf₂₆Zr₅ oxide", "nominal_atomic_percent": {"Hf": 9.79, "La": 25.99, "O": 62.34, "Zr": 1.88}, "how_its_cells_were_made": "The learned potential PET-MAD-S 1.6 cooled 6 melts of about 100 atoms (starting temperature 4400 to 4500 K) at 96 to 99 K/ps, with its pressure corrected to DFT's, to 45% of their starting temperature, and then to 300 K in a few ps. VASP, in r²SCAN+rVV10 without spin, then relaxed each glass's atoms and volume at 0 K. Springs kept the hot anions from pairing. So fast a quench leaves more disorder than a real glass has, and the composition may really crystallise or unmix.", "cell": "Number 2 of 6. One cell's values scatter about the glass's.", "atoms_in_the_cell": {"Hf": 10, "La": 26, "O": 63, "Zr": 2}, "structure": {"method": "A learned potential's quench, last relaxed in r²SCAN+rVV10 by our DFT code.", "cubic_cell_side_angstrom": 11.588, "positions_angstrom": {"Hf": [[3.04, 3.84, 7.73], [3.86, 2.88, 1.94], [9.7, 3.71, 5.69], [9.1, 9.06, 2.03], [7.35, 9.95, 4.81], [7.57, 2.31, 0.45], [10.39, 8.87, 8.11], [6.56, 4.77, 2.02], [3.27, 7.04, 7.9], [2.23, 5.63, 1.96]], "La": [[8.35, 6.71, 4.66], [3.74, 9.31, 10.45], [9.76, 5.38, 8.63], [4.36, 5.4, 4.88], [6.8, 3.81, 7.8], [10.3, 5.67, 1.68], [5.0, 11.0, 7.3], [5.7, 11.29, 1.8], [10.84, 10.95, 11.41], [4.64, 5.33, 10.53], [6.46, 7.7, 7.68], [9.49, 1.31, 3.03], [1.47, 0.61, 8.21], [0.61, 7.2, 10.53], [4.72, 1.61, 10.06], [5.81, 1.89, 4.72], [3.19, 9.93, 4.86], [1.37, 8.64, 2.26], [7.86, 7.26, 11.0], [5.36, 7.96, 2.23], [1.23, 3.17, 11.08], [0.41, 6.47, 5.51], [7.46, 10.57, 10.0], [1.77, 2.05, 4.73], [8.71, 0.65, 6.99], [10.97, 10.12, 4.91]], "O": [[5.67, 9.65, 9.0], [7.22, 5.8, 9.25], [3.21, 4.3, 0.63], [10.89, 8.2, 1.4], [1.36, 11.37, 3.65], [1.63, 2.07, 1.71], [10.87, 3.86, 10.05], [5.04, 5.88, 7.13], [2.75, 0.1, 6.22], [9.37, 2.83, 7.85], [5.32, 3.64, 3.21], [4.65, 7.31, 9.4], [4.81, 3.65, 8.94], [2.71, 4.08, 3.29], [11.04, 4.75, 6.67], [3.63, 10.05, 2.46], [10.37, 8.1, 6.17], [3.47, 6.87, 3.17], [5.62, 11.05, 4.72], [0.68, 6.31, 3.05], [2.57, 7.32, 0.64], [0.71, 5.22, 0.61], [7.09, 9.66, 2.72], [1.49, 10.51, 0.63], [2.46, 5.67, 6.47], [8.77, 11.46, 4.75], [3.98, 8.58, 6.73], [5.95, 6.19, 0.75], [10.88, 10.71, 7.15], [0.07, 1.23, 10.14], [7.23, 1.46, 2.44], [10.23, 10.8, 2.31], [6.35, 6.01, 3.56], [3.8, 1.32, 3.33], [9.85, 6.36, 10.94], [6.62, 8.14, 5.29], [8.3, 5.25, 6.53], [9.46, 1.58, 0.38], [2.2, 8.25, 9.05], [11.29, 7.07, 8.39], [7.85, 2.97, 10.17], [5.69, 3.34, 0.67], [7.85, 2.62, 5.56], [1.24, 8.67, 4.67], [6.29, 1.19, 8.03], [3.49, 11.39, 9.18], [9.83, 4.93, 4.1], [1.65, 2.64, 6.89], [7.37, 10.29, 6.84], [2.63, 5.34, 9.12], [8.58, 8.46, 8.83], [8.66, 9.59, 0.13], [4.35, 3.26, 6.13], [3.88, 1.11, 0.71], [10.79, 2.16, 4.86], [9.24, 0.25, 9.3], [5.61, 9.32, 0.32], [8.37, 7.12, 1.92], [6.55, 0.68, 11.38], [11.27, 9.37, 9.85], [2.58, 2.47, 9.29], [8.3, 4.0, 1.56], [9.11, 8.88, 4.08]], "Zr": [[9.77, 2.2, 9.82], [2.33, 0.2, 1.91]]}}, "density": {"method": "The volume that VASP's r²SCAN+rVV10 gave after the learned potential's quench.", "known_error": "It was 4% from the measured density (root mean square) in 45 oxide glasses and dense films.", "g_per_cm3": 7.03}, "thermal_conductivity": {"method": "Calculated by the harmonic theory of Allen and Feldman, in r²SCAN+rVV10 without spin, by our plane-wave PAW DFT code. That relaxed the cell's atoms again at its volume, to 0.003 eV/Å, and found its force constants by perturbation theory, at 500 eV and Γ. They were interpolated to 4×4×4 wavevectors, with the long-ranged forces of the Born charges. A mode's diffusivity sums its couplings to the others by the heat flux, and we gave that sum's delta function a Gaussian's standard deviation of 0.89 meV, which is four spacings of the lower half of the modes. The modes have Bose–Einstein statistics, and the structure is frozen at every temperature. Anharmonicity, the long free paths of sound waves, any electrons' heat and a film's interfaces are left out.", "known_error": "It usually reads low, and it failed its check on films. For about 55 bulk oxide glasses at room temperature, it gave a median 0.8 of the measured value, and 0.65 to 1.1 for eight in ten. About a quarter of those were measured as diffusivities, which we multiplied by our own heat capacities. For 19 oxide and nitride films the median was 0.8 too, but that range was 0.5 to 1.6, and it predicted the changes between one laboratory's films no better than assuming none. In–Zn and In–Ga–Zn oxides read 0.45 to 0.75, and no oxide of Hf or Zr could be checked. Other temperatures are nearly unchecked, and the cold values can be much lower still, as Si₃N₄'s was at 100 K.", "at_300_k_w_per_m_k": 0.747, "along_x_y_and_z_at_300_k_w_per_m_k": [0.66, 0.786, 0.794], "by_temperature_w_per_m_k": {"100 K": 0.413, "150 K": 0.55, "200 K": 0.643, "250 K": 0.705, "300 K": 0.747, "400 K": 0.796, "500 K": 0.822, "600 K": 0.837}}, "dielectric_response": {"method": "Perturbation theory in r²SCAN+rVV10 by our DFT code, on a shifted 2×2×2 mesh, with the ions' part from the harmonic modes at Γ. One soft mode can dominate that part in a cell.", "known_error": "These weren't themselves checked against measurements. In 356 oxide cells both constants were a median 2% above those of a method in VASP, whose static constant erred by about 25% against measured oxides. That one was 1.6 to 1.8 times too high for five of nine films with much La or Zr, and only 0.4 to 0.6 of the four highest measured constants, those of Nb₂O₅, SrTa₂O₆, LaLuO₃ and a bismuth borate.", "electronic_dielectric_constant": 4.31, "static_dielectric_constant": 25.3, "mean_born_charges_e": {"Hf": 4.67, "La": 4.14, "O": -2.6, "Zr": 4.79}}, "run_times": ["r²SCAN+rVV10 relaxation, perturbation theory with a field and Allen–Feldman sums in our DFT code (101 atoms): 822 s on 16 vCPUs (AMD EPYC)."]}